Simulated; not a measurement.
{"formula": "K2Cd2IrO6", "space_group": "C2/m", "property": "magnetic ordering temperature, exchange couplings and magnons", "method": {"name": "r²SCAN linear response, with a classical Monte Carlo", "program": "The DFT code and UppASD 6.0.2", "known_error": "On insulators it came within a fifth of the measured ordering temperature for 10 of 16 in our first test, but within a quarter for only 3 of 11 in a second, where it gave 0.5 to 5 times the measured one."}, "notes": ["These values belong to the calculated collinear order, which may well not be the real one, and another order would have others.", "The spins are turned slightly, with all the electrons free to relax, and the energy is mapped on E = −Σ J e·e over pairs of unit vectors, so a positive J favours parallel spins.", "The response is on a k-mesh of 90 points, with 232 empty bands and a smearing of 0.05 eV.", "The model leaves out anisotropy, which can hold a collinear order against a small gain.", "The Curie–Weiss temperature is much rougher than an ordering temperature, and can have the wrong sign where couplings compete.", "A coupling's neighbours are the number of such pairs that an atom of its first site has, on average.", "With the same couplings, quantum spins S would have mean-field and Curie–Weiss temperatures (S + 1)/S times as large as these classical ones.", "An element's sites are numbered as they come in the structure.", "The values leave out spin–orbit coupling.", "The remaining notes are on the crystal's structure and ground state.", "The magnetic orders were compared without spin–orbit coupling, which is strong on Ir, and can change which is lowest.", "r²SCAN can choose the wrong magnetic order, or give one to a crystal that really has none."], "caution": "Some of these results are doubtful; see the notes after them.", "structure": {"cell": {"a": 5.811, "b": 9.668, "c": 6.418, "beta": 108.76}, "sites": [["K", "4g", 0, 0.177, 0], ["Cd", "4h", 0, 0.3382, 0.5], ["Ir", "2c", 0, 0, 0.5], ["O", "4i", 0.2168, 0, 0.3212], ["O", "8j", 0.2012, 0.1442, 0.678]], "relaxed_in": "r²SCAN", "starting_structure": "a calculated one from the Alexandria database"}, "values": {"neel_temperature_K": null, "mean_field_temperature_K": null, "curie_weiss_temperature_K": -415, "model_keeps_the_order": false, "magnon_bandwidth_meV": null, "mean_spins_with_what_they_induce_μB": {"Ir": 2.67}, "chief_couplings": [{"pair": "Ir–Ir", "distance_Å": 5.64, "neighbours": 4, "spins": "opposed", "J_meV": -20.3}, {"pair": "Ir–Ir", "distance_Å": 5.81, "neighbours": 2, "spins": "parallel", "J_meV": -13.2}, {"pair": "Ir–Ir", "distance_Å": 6.42, "neighbours": 2, "spins": "opposed", "J_meV": -0.32}]}, "ground_state": {"method": "r²SCAN", "program": "dft", "energy_above_hull_meV_per_atom": 35, "magnetic_order": "antiferromagnetic"}, "notes_on_the_results": {"notes": ["In this calculation it is an insulator. The moments on O1 (0.13 μB) and O2 (0.13 μB) count as induced, and not as spins.", "All of one atom's couplings add up to: Ir +57.9 meV. In such a sum each counts as positive where it favours this order. The model fades them out between 7 and 14 Å, and each sum is of the faded ones, though the chief couplings are given whole. In the model, parallel spins lie 83 meV per spin above this order, with the structure held.", "Cooled in UppASD, the model ends in a spiral or canted state, 0.65 meV per spin below this order. That gain is 2.2% of the cooled state's energy. In that state the Ir–Ir pairs at 5.64 Å that are opposed in this order have a mean cosine of −0.81, and the Ir–Ir pairs at 5.81 Å that are parallel in this order have a mean cosine of +0.31.", "In a classical Monte Carlo (UppASD) the cooled state orders at 73 K, against 229 K in mean field. Since that state isn't the collinear order that was calculated, neither of its temperatures is given as a value. Couplings from small turns may not hold so far from the calculated order, so they suggest only that turning some spins would lower it. In one direction its order has next to no stiffness, since its layers or chains are hardly coupled or since couplings cancel, and a lone layer or chain of such spins never quite orders. So the Monte Carlo's figure is only an estimate: the temperature at which the order spreads across the finite sample that was simulated, or across one of its layers. Whether and where the real crystal orders would depend on its anisotropy and on quantum fluctuations, which are left out.", "The remaining notes are on the crystal's structure and ground state.", "Without a U, the gap in r²SCAN of a compound with moments on an open d shell can be several times too narrow."]}, "run_times": {"this_property": ["r²SCAN single point (22 atoms, 48 k-points, spin-polarised, light settings): 7 s on 16 vCPUs (Intel Xeon).", "r²SCAN single point with exchange couplings (22 atoms, 90 k-points, spin-polarised): 9.0 min on 16 vCPUs (Intel Xeon).", "UppASD, classical Heisenberg Monte Carlo temperature scan with the model's ground state (2 spins and 66 couplings per cell, supercells of some thousands of spins): 28 s on 16 vCPUs (AMD EPYC).", "Together these used 2.6 vCPU-hours."]}}